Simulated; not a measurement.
{"formula": "Ba3Np2VO9", "space_group": "Cc", "property": "magnetic ground state among collinear orders", "method": {"name": "r²SCAN+U (U = 1 eV on Np and 1 eV on V)", "program": "dft", "known_error": "On oxides and halides with a U in our tests, it told rightly whether a magnet has a net moment or is an antiferromagnet in 158 of 184, missed measured ordered moments by 0.3 μB on average, and gave an order to 10 of 11 that really have none."}, "notes": ["The moments are spins alone, and a site's is that within a sphere whose radius is about 0.4 of its atom's shortest bond.", "A label such as Np1 counts that element's sites, in the structure's order.", "The values with spin–orbit coupling rest on a further run, with no atom moved and the spins started along c. All the others leave it out. A small change in an actinide's spin doesn't show that the coupling matters little.", "The moments on neptunium are the spins alone, without the orbital moment, which opposes the spin and is usually as large or larger. The real moments on neptunium, and their order, may be quite different, or they may vanish.", "In our tests on oxides, the gap in r²SCAN with a U missed measured ones by 0.5 eV on average, and was about as often too wide as too narrow.", "With a U, an order of the d orbitals can distort a crystal far more than it really does."], "caution": "Some of these results are doubtful; see the notes after them.", "structure": {"cell": {"a": 10.485, "b": 5.963, "c": 14.813, "beta": 90.76}, "sites": [["Ba", "4a", 0, 0.0007, 0], ["Ba", "4a", 0.1656, 0.4976, 0.6565], ["Ba", "4a", 0.3338, 0.0014, 0.3286], ["Np", "4a", 0.1674, 0.4994, 0.9182], ["Np", "4a", 0.4993, 0.4978, 0.7385], ["V", "4a", 0.3325, 0.0011, 0.0771], ["O", "4a", 0.0732, 0.2857, 0.3116], ["O", "4a", 0.0966, 0.2043, 0.8385], ["O", "4a", 0.1636, 0.0002, 0.1593], ["O", "4a", 0.2467, 0.2068, 0.491], ["O", "4a", 0.266, 0.2672, 0.0116], ["O", "4a", 0.3383, 0.4973, 0.8256], ["O", "4a", 0.4018, 0.2649, 0.6493], ["O", "4a", 0.4206, 0.2174, 0.1694], ["O", "4a", 0.4956, 0.0023, 0.9987]], "relaxed_in": "r²SCAN+U (U = 1 eV on Np and 1 eV on V)", "starting_structure": "a calculated one from the Alexandria database"}, "values": {"magnetic_order": "ferrimagnetic", "kind_of_order_is_decided_in_this_method": true, "net_moment_μB_per_formula_unit": 1.0, "magnetisation_T": 0.05, "site_moments_μB": {"Np1": -2.53, "Np2": 1.83, "V": 1.49, "O8": -0.05, "O7": -0.04, "O3": -0.05}, "with_spin_orbit": {"sizes_of_spin_moments_μB": {"Np": {"from": 1.69, "to": 2.39}, "V": 1.49}, "net_spin_moment_μB_per_formula_unit": 1.02}, "without_it_on_the_same_k_points": {"sizes_of_spin_moments_μB": {"Np": {"from": 1.83, "to": 2.53}, "V": 1.49}, "net_spin_moment_μB_per_formula_unit": 1.0}, "list_of_orders": [{"order": "the ground state's order (spins opposed in all of the Np–V pairs at 4.17 Å, none at 4.21 Å, all at 4.25 Å and all of the Np–Np pairs at 4.38 Å)", "energy_meV_per_magnetic_atom": -6.6}, {"order": "spins opposed in all of the Np–V pairs at 4.17 Å, none at 4.21 Å, all at 4.25 Å and none of the Np–Np pairs at 4.38 Å", "energy_meV_per_magnetic_atom": -5.7}, {"order": "spins opposed in half of the Np–V pairs at 4.17 Å, 1/3 at 4.21 Å, all at 4.25 Å and 1/3 of the Np–Np pairs at 4.38 Å", "energy_meV_per_magnetic_atom": -4.2}, {"order": "spins opposed in all of the Np–V pairs at 4.17 Å, all at 4.21 Å, all at 4.25 Å and all of the Np–Np pairs at 4.38 Å", "energy_meV_per_magnetic_atom": -2.0}, {"order": "Np opposed to V (spins opposed in all of the Np–V pairs at 4.17 Å, all at 4.21 Å, all at 4.25 Å and none of the Np–Np pairs at 4.38 Å)", "energy_meV_per_magnetic_atom": -0.8}, {"order": "parallel spins", "energy_meV_per_magnetic_atom": 0}]}, "ground_state": {"method": "r²SCAN+U", "program": "dft", "energy_above_hull_meV_per_atom": 65}, "notes_on_the_results": {"notes": ["By their coarse meshes of k-points, the list's energies can be several meV off.", "The crystal's relaxation began in space group P-3m1 with 15 atoms in the primitive cell, and didn't keep that symmetry.", "The lowest calculated mixture of competing phases rests on the fitted energy of V, with which that metal's compounds are usually off by 0.1 eV for each of its atoms, and seldom by over 0.3. Alloys and other metal-rich compounds of V are left out in r²SCAN+U, and one of them might lower the mixture.", "Spins are opposed in all of the Np1–V pairs at 4.16 Å and in none of the Np2–V pairs at 4.19 Å. The pairs that O bridges at over 140° are Np–O–V at 4.15 to 4.26 Å (165 to 180°), half opposed; and Np–O–Np at 4.35 Å (163°) and 4.41 Å (180°), all opposed.", "This is the lowest state found from 33 collinear starts. The list's distances and energies, per Np or V atom, are from rougher runs with fewer k-points, on the structure to which parallel spins first relaxed. With the two compared states relaxed and with the full k-points, this state lies 6.2 meV per Np or V atom below parallel spins. The list leaves out further states, from −4.1 up.", "Parallel spins gain 18.7 meV per Np or V atom by a distortion that changes the crystal's symmetry, to which an opposed order led, and the comparison allows for that. Much of that gain may come from another filling of the f orbitals, and not from the atoms' moves.", "The electrons with a U may settle in several states, and this is the lowest that a search found in this cell. The orbitals with a U have less symmetry than the starting structure, and the atoms were free to follow. A run that starts from free atoms' orbitals, with high parallel spins, ends instead in a metal. That lies 12 meV per atom above the lowest state that a search of the orbitals finds, with both on a starting guess that a learned potential had relaxed and DFT hadn't."]}}